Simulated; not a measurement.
{"formula": "C40H24F4N2O8Ru2", "space_group": "P-1", "property": "electric field gradients and quadrupole couplings", "method": {"name": "r²SCAN+rVV10", "program": "dft", "known_error": "In our tests on 74 crystals, none a known magnet or with a U, 83 quadrupole couplings lay typically 10% from the measured ones, but small ones can be far off, and in four salts with nearly degenerate d orbitals Fe's Mössbauer splittings were mostly 1.6 to 3 times too large."}, "notes": ["The gradients are for atoms at rest. Vzz is the tensor's principal value of largest size. A coupling is the size of eQVzz/h, for the isotope's tabulated quadrupole moment Q (Stone, IAEA, INDC(NDS)-0833, 2021). A site's number counts its element's sites in the structure's order.", "The gradients are those of the magnetic state, whose order, uneven filling of the orbitals or slight distortion can give a site a gradient or an asymmetry that the structure's symmetry forbids. Where it makes a site's atoms differ, the largest is given. An NQR line leaves out the hyperfine field of that order, which would split it.", "Our tests had no ²H, and no ¹⁴N in a molecule. Where water or a CH₃, NH₃ or NH₄ group turns, a measured coupling is an average, and can be far smaller.", "The remaining notes are on the crystal's structure and ground state.", "Without a U, r²SCAN+rVV10 can turn an insulating salt or complex with moments into a metal.", "r²SCAN+rVV10 can give a metal moments that are too large, or that the real one lacks, and can choose the wrong order."], "caution": "Some of these results are doubtful; see the notes after them.", "values": {"sites": {"N": {"Vzz_1e21_V_per_m2": -6.57, "asymmetry": 0.09, "Vzz_axis": "at 59° to its shortest bond (to C)", "isotope": "14N", "quadrupole_coupling_size_MHz": 3.25, "highest_NQR_line_MHz": 2.5}, "H1": {"Vzz_1e21_V_per_m2": 2.84, "asymmetry": 0.04, "isotope": "2H", "quadrupole_coupling_size_MHz": 0.196, "highest_NQR_line_MHz": 0.149}, "H2": {"Vzz_1e21_V_per_m2": 2.91, "asymmetry": 0.06, "isotope": "2H", "quadrupole_coupling_size_MHz": 0.201, "highest_NQR_line_MHz": 0.154}, "H3": {"Vzz_1e21_V_per_m2": 2.89, "asymmetry": 0.07, "isotope": "2H", "quadrupole_coupling_size_MHz": 0.2, "highest_NQR_line_MHz": 0.153}, "H4": {"Vzz_1e21_V_per_m2": 2.86, "asymmetry": 0.09, "isotope": "2H", "quadrupole_coupling_size_MHz": 0.198, "highest_NQR_line_MHz": 0.153}, "H5": {"Vzz_1e21_V_per_m2": 2.95, "asymmetry": 0.07, "isotope": "2H", "quadrupole_coupling_size_MHz": 0.204, "highest_NQR_line_MHz": 0.156}, "H6": {"Vzz_1e21_V_per_m2": 2.87, "asymmetry": 0.04, "isotope": "2H", "quadrupole_coupling_size_MHz": 0.198, "highest_NQR_line_MHz": 0.151}, "H7": {"Vzz_1e21_V_per_m2": 2.83, "asymmetry": 0.06, "isotope": "2H", "quadrupole_coupling_size_MHz": 0.196, "highest_NQR_line_MHz": 0.15}, "H8": {"Vzz_1e21_V_per_m2": 2.82, "asymmetry": 0.04, "isotope": "2H", "quadrupole_coupling_size_MHz": 0.195, "highest_NQR_line_MHz": 0.148}, "H9": {"Vzz_1e21_V_per_m2": 2.89, "asymmetry": 0.06, "isotope": "2H", "quadrupole_coupling_size_MHz": 0.199, "highest_NQR_line_MHz": 0.152}, "H10": {"Vzz_1e21_V_per_m2": 2.89, "asymmetry": 0.07, "isotope": "2H", "quadrupole_coupling_size_MHz": 0.2, "highest_NQR_line_MHz": 0.153}, "H11": {"Vzz_1e21_V_per_m2": 2.87, "asymmetry": 0.08, "isotope": "2H", "quadrupole_coupling_size_MHz": 0.198, "highest_NQR_line_MHz": 0.153}, "H12": {"Vzz_1e21_V_per_m2": 2.86, "asymmetry": 0.04, "isotope": "2H", "quadrupole_coupling_size_MHz": 0.198, "highest_NQR_line_MHz": 0.15}, "Ru": {"Vzz_1e21_V_per_m2": 3.97, "asymmetry": 0.27, "isotope": "101Ru", "quadrupole_coupling_size_MHz": 44.1, "highest_NQR_line_MHz": 13.1}, "C1": {"Vzz_1e21_V_per_m2": 2.15, "asymmetry": 0.26}, "C2": {"Vzz_1e21_V_per_m2": 2.33, "asymmetry": 0.93}, "C3": {"Vzz_1e21_V_per_m2": 2.84, "asymmetry": 0.4}, "C4": {"Vzz_1e21_V_per_m2": -4.61, "asymmetry": 0.63}, "C5": {"Vzz_1e21_V_per_m2": 2.99, "asymmetry": 0.25}, "C6": {"Vzz_1e21_V_per_m2": 3.35, "asymmetry": 0.07}, "C7": {"Vzz_1e21_V_per_m2": 2.33, "asymmetry": 0.95}, "C8": {"Vzz_1e21_V_per_m2": 3.14, "asymmetry": 0.18}, "C9": {"Vzz_1e21_V_per_m2": 2.35, "asymmetry": 0.23}, "C10": {"Vzz_1e21_V_per_m2": 1.81, "asymmetry": 0.74}, "C11": {"Vzz_1e21_V_per_m2": 2.86, "asymmetry": 0.4}, "C12": {"Vzz_1e21_V_per_m2": 3.38, "asymmetry": 0.07}, "C13": {"Vzz_1e21_V_per_m2": 2.25, "asymmetry": 0.25}, "C14": {"Vzz_1e21_V_per_m2": 3.08, "asymmetry": 0.76}, "C15": {"Vzz_1e21_V_per_m2": 3.3, "asymmetry": 0.04}, "C16": {"Vzz_1e21_V_per_m2": 3.39, "asymmetry": 0.11}, "C17": {"Vzz_1e21_V_per_m2": 2.24, "asymmetry": 0.24}, "C18": {"Vzz_1e21_V_per_m2": -4.59, "asymmetry": 0.66}, "C19": {"Vzz_1e21_V_per_m2": 1.89, "asymmetry": 0.68}, "C20": {"Vzz_1e21_V_per_m2": 3.06, "asymmetry": 0.76}, "O1": {"Vzz_1e21_V_per_m2": 10.1, "asymmetry": 0.76, "isotope": "17O", "quadrupole_coupling_size_MHz": 6.26, "highest_NQR_line_MHz": 1.72}, "O2": {"Vzz_1e21_V_per_m2": 10.3, "asymmetry": 0.7, "isotope": "17O", "quadrupole_coupling_size_MHz": 6.37, "highest_NQR_line_MHz": 1.77}, "O3": {"Vzz_1e21_V_per_m2": 10.0, "asymmetry": 0.8, "isotope": "17O", "quadrupole_coupling_size_MHz": 6.19, "highest_NQR_line_MHz": 1.69}, "O4": {"Vzz_1e21_V_per_m2": 10.3, "asymmetry": 0.71, "isotope": "17O", "quadrupole_coupling_size_MHz": 6.38, "highest_NQR_line_MHz": 1.77}, "F1": {"Vzz_1e21_V_per_m2": 27.2, "asymmetry": 0.22}, "F2": {"Vzz_1e21_V_per_m2": 27.2, "asymmetry": 0.2}}}, "structure": {"cell": {"a": 9.792, "b": 10.878, "c": 11.201, "alpha": 66.09, "beta": 66.02, "gamma": 65.06}, "sites": [["N", "2i", 0.1503, 0.4681, 0.0149], ["H", "2i", 0.0134, 0.8497, 0.1312], ["H", "2i", 0.1032, 0.4509, 0.5723], ["H", "2i", 0.1468, 0.9167, 0.8153], ["H", "2i", 0.1374, 0.4818, 0.2468], ["H", "2i", 0.253, 0.0704, 0.6677], ["H", "2i", 0.2632, 0.2247, 0.4299], ["H", "2i", 0.2726, 0.1516, 0.1397], ["H", "2i", 0.295, 0.7458, 0.6155], ["H", "2i", 0.3649, 0.3812, 0.6046], ["H", "2i", 0.3024, 0.906, 0.3781], ["H", "2i", 0.3853, 0.3831, 0.8151], ["H", "2i", 0.4327, 0.9218, 0.0827], ["Ru", "2i", 0.3882, 0.482, 0.0097], ["C", "2i", -0.0203, 0.0428, 0.1653], ["C", "2i", 0.0159, 0.5087, 0.1111], ["C", "2i", 0.0233, 0.512, 0.2335], ["C", "2i", 0.0564, 0.1228, 0.1682], ["C", "2i", 0.1108, 0.451, 0.6662], ["C", "2i", 0.0689, 0.9158, 0.1341], ["C", "2i", 0.1358, 0.4567, 0.9049], ["C", "2i", 0.2596, 0.4119, 0.6841], ["C", "2i", 0.2182, 0.0841, 0.1378], ["C", "2i", 0.2324, 0.8723, 0.1043], ["C", "2i", 0.2717, 0.4133, 0.8009], ["C", "2i", 0.306, 0.9571, 0.1058], ["C", "2i", 0.3513, 0.1104, 0.6043], ["C", "2i", 0.3278, 0.7378, 0.0693], ["C", "2i", 0.3572, 0.1966, 0.4727], ["C", "2i", 0.3926, 0.7875, 0.5531], ["C", "2i", 0.3961, 0.8757, 0.4219], ["C", "2i", 0.4754, 0.075, 0.6539], ["C", "2i", 0.4848, 0.2483, 0.3934], ["C", "2i", 0.4893, 0.3399, 0.2531], ["O", "2i", 0.2578, 0.6652, 0.065], ["O", "2i", 0.3809, 0.3604, 0.2058], ["O", "2i", 0.3998, 0.6061, 0.8134], ["O", "2i", 0.476, 0.7009, 0.0452], ["F", "2i", 0.0315, 0.7567, 0.7968], ["F", "2i", 0.4702, -0.0112, 0.7811]], "relaxed_in": "r²SCAN+rVV10", "starting_structure": "a measured one from the Crystallography Open Database"}, "ground_state": {"method": "r²SCAN+rVV10", "program": "dft", "energy_above_hull_meV_per_atom": 269, "magnetic_order": "ferromagnetic", "kind_of_order_is_decided_in_this_method": false}, "notes_on_the_results": {"notes": ["By Löwdin's projections, N's p orbital along the axis of Vzz holds 1.55 electrons, and the two across it 1.18 each on average. These counts move charge from anions to cations, so they compare only between sites with like neighbours, and to about 0.03 electron. In our tests such counts followed large changes of a gradient, but not always those of about 10%.", "At H1, H2, H3, H4, H5, H6, H7, H8, H9, H10, H11, H12, Ru, C1, C2, C3, C4, C5, C6, C7, C8, C9, C10, C11, C12, C13, C14, C15, C16, C17, C18, C19, C20, O1, O2, O3, O4, F1 and F2, a coarser mesh of k-points may change the gradient by up to a quarter, or by 0.04 × 10²¹ V/m² where it is small.", "Where the asymmetry is near 1, Vzz's sign and axis say little.", "The remaining notes are on the crystal's structure and ground state.", "The crystal's relaxation moved far from the starting structure.", "Its volume ends 5% smaller than in the measured structure from which it began. The calculation leaves out thermal and zero-point expansion.", "The magnetic order is undecided, since the lowest states are too close to rank with confidence.", "The ground state's Fermi level lies less than 0.1 eV above a gap of about 0.6 eV, with 1 electron between them for every 80 atoms, and about 1.0 eV below a gap of about 0.4 eV, with 4 holes between them for every 80 atoms.", "The ground state leaves out spin–orbit coupling, which is strong on Ru, and can change or remove the moments, and with them the order and any gap."]}, "run_times": {"this_property": ["r²SCAN+rVV10 single point with electric field gradients, 2 runs (80 atoms, spin-polarised): 4.2 min (72 k-points) and 9.8 min (150 k-points) on 16 vCPUs (AMD EPYC).", "r²SCAN+rVV10 single point (80 atoms, 144 k-points, spin-polarised): 14 min on 16 vCPUs (AMD EPYC).", "Together these used 7.4 vCPU-hours."]}}